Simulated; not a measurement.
{"formula": "La4Al2O9", "space_group": "P2_1/c", "property": "relaxed structure and formation energy", "method": {"name": "r²SCAN", "program": "dft", "known_error": "On oxides and halides in our tests, it missed measured formation enthalpies by 0.07 eV per atom and volumes by 1% on average. Its competing phases and elements may have used any of our builds. Put on one zero, their energies agreed within 0.13 meV per atom in nine of ten, but about one magnetic run in fifty ended in another state."}, "notes": ["The hull is built from a list of measured and predicted phases of these elements, in the same method. Most of those were relaxed by a learned potential and then loosely by DFT, which in a few left the potential's cell as it was.", "A label such as La1 counts that element's sites, in the structure's order.", "The formation energy is relative to double hcp La, fcc Al and O₂ molecules.", "The relaxed crystal is itself among the listed phases, one from the Materials Project.", "The gap in r²SCAN is typically 20 to 30% too narrow, by our tests."], "structure": {"cell": {"a": 7.946, "b": 11.087, "c": 11.449, "beta": 109.82}, "sites": [["La", "4e", 0.0246, 0.0943, 0.2922], ["La", "4e", 0.1667, 0.6256, 0.5737], ["La", "4e", 0.3369, 0.1262, 0.9173], ["La", "4e", 0.4721, 0.5811, 0.188], ["Al", "4e", 0.1503, 0.1937, 0.6229], ["Al", "4e", 0.2721, 0.6957, 0.8689], ["O", "4e", 0.0633, 0.7392, 0.8778], ["O", "4e", 0.0703, 0.0079, 0.8981], ["O", "4e", 0.1374, 0.2284, 0.4708], ["O", "4e", 0.2029, 0.0445, 0.6748], ["O", "4e", 0.2694, 0.7172, 0.2388], ["O", "4e", 0.281, 0.2156, 0.2471], ["O", "4e", 0.279, 0.5443, 0.8268], ["O", "4e", 0.4146, 0.7336, 0.0172], ["O", "4e", 0.4252, 0, 0.1064]], "relaxed_in": "r²SCAN", "before_relaxation": {"source": "a calculated one from the Materials Project", "space_group": "P2_1/c", "cell": {"a": 7.952, "b": 11.136, "c": 11.604, "beta": 109.47}, "sites": [["La", "4e", 0.0245, 0.1006, 0.2902], ["La", "4e", 0.165, 0.6253, 0.5705], ["La", "4e", 0.337, 0.1242, 0.9162], ["La", "4e", 0.4743, 0.5877, 0.1903], ["Al", "4e", 0.1494, 0.1861, 0.6187], ["Al", "4e", 0.2746, 0.6882, 0.8711], ["O", "4e", 0.0657, 0.7356, 0.8825], ["O", "4e", 0.0678, 0.007, 0.8961], ["O", "4e", 0.1385, 0.2287, 0.4689], ["O", "4e", 0.1986, 0.0347, 0.6673], ["O", "4e", 0.2694, 0.7276, 0.2384], ["O", "4e", 0.2825, 0.2259, 0.2449], ["O", "4e", 0.2827, 0.5342, 0.8356], ["O", "4e", 0.4195, 0.7335, 0.0163], ["O", "4e", 0.4236, 0.0028, 0.1062]]}}, "values": {"formation_energy_eV_per_atom": -3.627, "energy_above_hull_meV_per_atom": 12, "cohesive_energy_eV_per_atom": 6.86, "band_gap_eV": 4.75, "gap_is_direct": false, "least_direct_gap_eV": 4.77, "density_g_per_cm3": 5.28, "volume_Å3_per_atom": 15.81, "magnetic_order": "none", "dimensions_of_bonding": 3, "is_polar": false, "nearest_neighbours_Å": {"Al–O": 1.74, "La–O": 2.34}, "neighbours": {"La1 and La3": "7 O at 2.34 to 2.77 Å", "La2": "8 O at 2.40 to 2.87 Å [distorted LaO₈ cube]", "La4": "6 O at 2.37 to 2.51 Å", "Al1 and Al2": "4 O at 1.74 to 1.77 Å [AlO₄ tetrahedron, angles 98 to 120°]", "O1": "2 Al at 1.76 and 1.77 Å (147° apart) and 2 La at 2.59 and 2.60 Å", "O2": "4 La (1 at 2.34, 2 at 2.40 and 1 at 2.44 Å)", "O3 and O7": "1 Al at 1.75 Å and 3 La (2 at 2.44 to 2.48 and 1 at 2.81 to 2.87 Å)", "O4, O5, O6 and O8": "1 Al at 1.74 to 1.77 Å and 3 La at 2.37 to 2.77 Å", "O9": "4 La at 2.39 to 2.47 Å"}, "shortest_distances_of_other_pairs_Å": {"La–Al": 3.28, "Al–Al": 3.39, "La–La": 3.8}, "lowest_mixture_of_other_formulas": [{"formula": "LaAlO3", "space_group": "R-3c", "share_of_atoms": 0.667, "formation_energy_eV_per_atom": -3.617, "structure_is_from": "the Materials Project"}, {"formula": "La2O3", "space_group": "P-3m1", "share_of_atoms": 0.333, "formation_energy_eV_per_atom": -3.683, "structure_is_from": "the Materials Project"}], "energy_above_that_mixture_meV_per_atom": 12}, "notes_on_the_results": {"notes": ["DFT reaches this structure both by itself and after a learned potential has taken the relaxation's first steps. No distortion of lower symmetry was looked for, except any that an order of spins or orbitals brings, so the crystal may be unstable against one.", "Through its 6 to 8 O, each La shares edges with 6 to 9 La and 0 to 3 Al, and corners with 0 to 1 La and 0 to 5 Al. Through its 4 O, each Al shares edges with 3 La, and corners with 5 La and 1 Al (Al–O–Al 147°).", "Learned potentials relaxed some other structures of this formula and put them higher, and DFT didn't calculate them. The nearest is in space group P1, and is estimated to lie about 195 meV per atom higher.", "No moments survive from a start with parallel spins.", "The band gap is indirect, from a point near k = (0.44, 0.22, −0.23) to Γ. The least direct gap lies at Γ. Here k is in the reciprocal axes of the conventional cell."]}, "run_times": {"relaxation_and_ground_state": ["The learned potential PET-MAD, first guess at the structure, which DFT may not use (60 atoms): 18 s on 4 vCPUs (AMD EPYC).", "r²SCAN single point, 2 runs (60 atoms, 12 k-points, spin-polarised): 90 to 94 s each on 4 vCPUs.", "r²SCAN single point (60 atoms, 48 k-points): 3 s on one H100 GPU.", "r²SCAN relaxation (60 atoms, 12 k-points, 6 steps): 24 s on 16 vCPUs (Intel Xeon).", "r²SCAN relaxation (60 atoms, 6 k-points, 5 steps): 30 s on 4 vCPUs (AMD EPYC 9R45).", "r²SCAN single point with band energies, 3 runs (60 atoms, 12 k-points): from 27 s (bands at 17 k-points) to 67 s (bands at 59 k-points) on 16 vCPUs (AMD EPYC), summing to 2.0 min.", "Together these used 55 vCPU-minutes and 3 s of an H100."]}}